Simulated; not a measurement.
{"formula": "Na5Fe3F14", "space_group": "P4/mnc", "property": "refractive index and optical absorption", "method": {"name": "r²SCAN+U by independent particles, moved to HSE06's gap, without excitons, local fields, phonons or spin–orbit coupling", "program": "dft", "known_error": "We have no test on magnets, and in our tests on 54 other crystals with direct gaps over 1.2 eV, it missed the refractive index measured below the gap by 3% on average."}, "notes": ["In a magnet one shift for all transitions is crude, and those within an ion's own shell, which colour many such crystals, are missing.", "The onsets share the error of HSE06's gap. In our tests on 44 magnetic insulators of 3d metals, HSE06 missed the measured gap, mostly an edge of absorption, by 0.7 eV on average, and was usually too wide.", "The remaining notes are on the crystal's structure and ground state.", "In our tests on five chlorides and bromides, the gap in r²SCAN with a U was up to 1.5 eV too narrow. We have tested no fluoride, whose gap may be several eV too narrow.", "r²SCAN+U can choose the wrong magnetic order, or give one to a crystal that really has none."], "caution": "The crystal's structure or ground state is in some doubt; see the notes after the results.", "values": {"refractive_index_at_long_wavelengths": 1.46, "electronic_permittivity": 2.14, "refractive_index_at_589_nm": 1.48, "refractive_index_at_589_nm_by_polarisation": {"across c": 1.47, "along c": 1.49}, "birefringence_at_long_wavelengths": 0.011, "birefringence_at_589_nm": 0.012, "abbe_number": 43, "onset_of_direct_absorption_at_1_per_μm_eV": 4.96, "onset_above_band_gap_eV": 0.19, "onset_of_direct_absorption_at_10_per_μm_eV": 6.14, "direct_absorption_at_589_nm_per_μm": 0, "efficiency_of_an_ideal_solar_cell_0.5_μm_thick_by_direct_absorption_percent": 0.0}, "structure": {"cell": {"a": 7.276, "c": 10.432}, "sites": [["Na", "2a", 0, 0, 0], ["Na", "8g", 0.2192, 0.7192, 0.25], ["Fe", "2b", 0, 0, 0.5], ["Fe", "4c", 0, 0.5, 0], ["F", "4e", 0, 0, 0.317], ["F", "8h", 0.2523, 0.593, 0], ["F", "16i", 0.0434, 0.3135, 0.1274]], "relaxed_in": "r²SCAN+U (U = 2.5 eV on Fe)", "starting_structure": "a calculated one from the Materials Project"}, "ground_state": {"method": "r²SCAN+U", "program": "dft", "energy_above_hull_meV_per_atom": 14, "magnetic_order": "ferrimagnetic", "kind_of_order_is_decided_in_this_method": false}, "notes_on_the_results": {"notes": ["Every transition is moved up by 1.34 eV, which makes the least direct gap 4.77 eV, as in HSE06. That is also its band gap.", "The transition across r²SCAN+U's least direct gap, at M, is forbidden or nearly so: its Kane energy 2|p|²/m is under 0.01 eV. The first transition at that point whose mean Kane energy is 1 eV or more lies 1.38 eV higher.", "Some polarisation reaches 1 per μm at 4.94 eV, and at 5.21 eV all of them do, a spread of 0.27 eV. By axis, it is first reached at 5.21 eV across c and 4.94 eV along c. In between, the strongest absorption falls back to 0.06 per μm, at 5.14 eV.", "Up to 12 eV, the mean ε₂, smoothed by 0.1 eV, has peaks of 2.2 at 6.6 eV, 1.4 at 8.1 eV, 1.3 at 8.6 eV and 1.0 at 10.5 eV.", "The remaining notes are on the crystal's structure and ground state.", "The crystal's relaxation began in space group P4_22_12 with 44 atoms in the primitive cell, and ended within 0.03 Å of the higher symmetry of space group P4/mnc.", "Another structure of this formula, a measured one (COD 1507764) in space group P2_1/c, lies 5 meV per atom below the crystal.", "The magnetic order is undecided, since the lowest states are too close to rank with confidence."]}, "run_times": {"this_property": ["HSE06 single point with band energies (44 atoms, 18 k-points, bands at 6 k-points, spin-polarised): 1.7 min on 32 vCPUs (Intel Xeon).", "r²SCAN+U single point with independent-particle optics (44 atoms, 72 k-points, 36-point k-mesh for the optics, 349 bands, k·p interpolation between the k-points, spin-polarised): 3.2 min on 16 vCPUs (Intel Xeon).", "r²SCAN+U single point with independent-particle optics (44 atoms, 72 k-points, 1 k-point for the optics, 97 empty bands, spin-polarised): 2.0 min on 16 vCPUs (AMD EPYC).", "Together these used 2.3 vCPU-hours."]}}